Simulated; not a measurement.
{"formula": "LiTl3Pu2S6", "space_group": "C2/m", "property": "orbital make-up of the electronic states", "method": {"name": "r²SCAN+rVV10, with Löwdin's projections of the states", "program": "our DFT code", "known_error": "In our tests on 61 crystals, our DFT code and VASP agreed within 0.05 eV on a centre and 1 point on a share nine times in ten, but another choice of orbitals often changes a share by 10 to 60% of itself, and typically moves a centre by 0.1 eV, or by 0.3 for an early metal's d and 0.7 for a metal's p."}, "notes": ["Our DFT code projects the states on free atoms' orbitals, made orthogonal by Löwdin's method, and our own script averages over energy, so counts and shares are approximate.", "A shell's centre is the mean energy of the middle 80% of its filled states, over all its element's atoms, and its marks are the means around their 10% and 90% points. Its count includes its share of the bonds, so a formally empty shell has one too.", "Energies are from the valence-band top, and states are counted down to −12 eV, or −17 for Tl 6s, Tl 6p, Pu 6d and S 3p. A shell may have gaps between its marks, so its centre is a mean and needn't be a level. Weight in a distant band can pull a mark far out, and the centre too.", "In reality the 5f states of Pu are much changed by spin–orbit coupling and by correlation, which are left out, so their figures are only a rough guide.", "The shares of the highest filled and the lowest empty state are means over any states that are degenerate with them. Those within 0.3 eV can differ, since a flatter band nearby can outweigh that state.", "The rest of the states lies in shells that aren't named, such as most elements' outer s, or in no orbital, as between the atoms. Most metals' empty p shells aren't projected on, so their neighbours' counts and shares take in part of that weight.", "The d shell of Pu is wide enough to take in part of the neighbours' states, so its weight in the filled states can be too high.", "These states are calculated without spin–orbit coupling, which would split Tl 6p.", "The remaining notes are on the crystal's structure and ground state.", "A partly filled 5f shell has several states in r²SCAN, and a calculation can end in one that is up to 0.1 eV per atom above the lowest, with another gap and another ranking of the magnetic orders.", "r²SCAN puts the filled 5f levels of plutonium too high and the empty ones too low, so the real gap may be much wider than r²SCAN's.", "r²SCAN+rVV10 can choose the wrong magnetic order, or give one to a crystal that really has none."], "caution": "The crystal's structure or ground state is in some doubt; see the notes after the results.", "structure": {"cell": {"a": 6.814, "b": 12.056, "c": 7.707, "beta": 107.36}, "sites": [["Li", "2a", 0, 0, 0], ["Tl", "2d", 0, 0.5, 0.5], ["Tl", "4h", 0, 0.1599, 0.5], ["Pu", "4g", 0, 0.3338, 0], ["S", "4i", 0.2764, 0, 0.808], ["S", "8j", 0.241, 0.1746, 0.203]], "relaxed_in": "r²SCAN+rVV10", "starting_structure": "a calculated one from the Alexandria database"}, "values": {"filled_shells": {"Tl 6s": {"electrons_per_atom": 1.8, "centre_eV": -4.06, "lower_mark_eV": -5.8, "upper_mark_eV": -0.8}, "Tl 6p": {"electrons_per_atom": 0.9, "centre_eV": null, "lower_mark_eV": null, "upper_mark_eV": -1.4}, "Pu 6d": {"electrons_per_atom": 2.4, "centre_eV": null, "lower_mark_eV": null, "upper_mark_eV": -1.3}, "Pu 5f": {"electrons_per_atom": 5.0, "centre_eV": -1.37, "lower_mark_eV": -2.4, "upper_mark_eV": -0.5}, "S 3p": {"electrons_per_atom": 4.5, "centre_eV": -2.11, "lower_mark_eV": -3.8, "upper_mark_eV": -0.8}}, "shares_within_0.3_eV_of_the_valence_band_top_percent": {"Pu 5f": 54, "S 3p": 34, "Tl 6s": 7, "Pu 6d": 2, "Tl 6p": 1, "the rest": 2}, "shares_within_0.3_eV_of_the_conduction_band_bottom_percent": {"Pu 5f": 88, "S 3p": 7, "Pu 6d": 2, "Tl 6p": 1, "the rest": 1}, "shares_of_the_highest_filled_state_percent": {"Pu 5f": 66, "S 3p": 24, "Tl 6s": 7, "Pu 6d": 1, "the rest": 2}, "shares_of_the_lowest_empty_state_percent": {"Pu 5f": 96, "S 3p": 2, "Tl 6p": 1, "Pu 6d": 1, "the rest": 1}}, "ground_state": {"method": "r²SCAN+rVV10", "program": "our DFT code", "energy_above_hull_meV_per_atom": 18, "magnetic_order": "antiferromagnetic"}, "notes_on_the_results": {"notes": ["Part of Tl 6p lies far down, among the s bands, which pull its lower mark down to −11.9 eV, and can pull its centre too, which comes out at −4.25 eV, so neither is given as a value.", "Part of Pu 6d lies far down, among the s bands, which pull its lower mark down to −12.1 eV, and can pull its centre too, which comes out at −4.60 eV, so neither is given as a value.", "The remaining notes are on the crystal's structure and ground state.", "The ground state's moments on plutonium are the spins alone, without the orbital moments that spin–orbit coupling brings. The real moments on plutonium, and their order, may be quite different, or they may vanish."]}, "run_times": {"this_property": ["Our DFT code, r²SCAN+rVV10 single point with density of states (24 atoms, 60 k-points, 360-point k-mesh for the density of states, spin-polarised): 2.6 min on 16 vCPUs (Intel Xeon)."]}}